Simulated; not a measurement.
{"formula": "InS", "space_group": "R-3m", "property": "Seebeck coefficient against doping and temperature", "of": {"carriers": "electrons"}, "method": {"name": "Boltzmann equation at a constant relaxation time, on r²SCAN's bands with spin–orbit coupling and without rVV10", "program": "The DFT code and BoltzTraP2 26.3.1", "known_error": "In our only tests with gaps over 1 eV in r²SCAN, on three oxides and TiCoSb, whose gaps reach 2.2 eV, it fell short of all 14 measured coefficients, typically by a third. Our checks add no k-points between the lines that a note describes, so a value can occasionally be off by several times what they show, above all where many bands cross near an edge, as in a supercell."}, "notes": ["Each mass is that of one parabolic band with as many electrons and the same conductivity or Seebeck coefficient.", "The values without an axis are for grains of all orientations side by side.", "While one sign of carrier conducts, the coefficient depends on how the relaxation time changes with energy, and not on its length. The second set of values has scattering in proportion to the density of states, which in doped crystals missed measurements by more, nearly always falling short, and sometimes had the wrong sign.", "Doping only moves the Fermi level in the static crystal's bands, which is crude at 10²¹ per cm³. Phonon drag and polarons are left out, and whether the crystal can be so doped or so heated isn't calculated.", "The remaining notes are on the crystal's structure and ground state.", "The gap in r²SCAN+rVV10 is typically 20 to 30% too narrow, by our tests."], "caution": "Some of these results are doubtful; see the notes after them.", "values": {"net_doping_per_cm3": [1e+18, 1e+19, 1e+20, 1e+21], "seebeck_coefficient_microvolt_per_K": {"300 K": [-277, -109, -29, null], "600 K": [-368, -183, -61, null], "900 K": [-427, -237, -99, null]}, "seebeck_coefficient_with_scattering_by_density_of_states_microvolt_per_K": {"300 K": [-229, -72, -9, null], "600 K": [-313, -132, -18, null], "900 K": [-364, -175, -30, null]}, "seebeck_coefficient_by_axis_microvolt_per_K": {"a": {"300 K": [-278, -111, -31, null], "600 K": [-371, -186, -64, null], "900 K": [-431, -240, -104, null]}, "c": {"300 K": [-274, -107, -27, null], "600 K": [-364, -178, -56, null], "900 K": [-420, -230, -92, null]}}, "conductivity_over_relaxation_time_1e18_per_ohm_m_s": {"300 K": [0.15, 1.4, 10, null], "600 K": [0.14, 1.3, 10, null], "900 K": [0.12, 1.2, 9.6, null]}, "conductivity_over_relaxation_time_by_axis_1e18_per_ohm_m_s": {"a": {"300 K": [0.13, 1.3, 10, null], "600 K": [0.12, 1.2, 9.7, null], "900 K": [0.12, 1.1, 9.3, null]}, "c": {"300 K": [0.18, 1.6, 11, null], "600 K": [0.16, 1.5, 11, null], "900 K": [0.14, 1.4, 10, null]}}, "undoped_seebeck_coefficient_microvolt_per_K": {"600 K": -400, "900 K": -277}, "undoped_seebeck_coefficient_with_scattering_by_density_of_states_microvolt_per_K": {"600 K": -955, "900 K": -646}, "undoped_seebeck_coefficient_by_axis_microvolt_per_K": {"a": {"600 K": -858, "900 K": -578}, "c": {"600 K": 25, "900 K": 23}}, "undoped_conductivity_over_relaxation_time_1e18_per_ohm_m_s": {"600 K": 3.8e-05, "900 K": 0.0031}, "undoped_conductivity_over_relaxation_time_by_axis_1e18_per_ohm_m_s": {"a": {"600 K": 2.7e-05, "900 K": 0.0023}, "c": {"600 K": 5.9e-05, "900 K": 0.0046}}, "undoped_carriers_of_each_sign_per_cm3": {"600 K": 200000000000000.0, "900 K": 1.8e+16}, "fermi_level_above_the_conduction_band_bottom_eV": {"300 K": [-0.01, 0.08, 0.35, null], "600 K": [-0.09, 0.05, 0.34, null], "900 K": [-0.19, 0.01, 0.31, null]}, "conductivity_mass_in_electron_masses": {"300 K": [0.19, 0.2, 0.27, null], "600 K": [0.21, 0.22, 0.28, null], "900 K": [0.23, 0.23, 0.29, null]}, "seebeck_mass_in_electron_masses": {"300 K": [0.18, 0.19, 0.21, null], "600 K": [0.19, 0.19, 0.22, null], "900 K": [0.2, 0.2, 0.26, null]}, "highest_power_factor_over_relaxation_time_1e10_W_per_m_K2_s": {"300 K": 1.7, "600 K": 5.2, "900 K": 16}, "doping_at_that_power_factor_per_cm3": {"300 K": 7e+18, "600 K": 2e+20, "900 K": 3e+20}, "seebeck_coefficient_at_that_power_factor_microvolt_per_K": {"300 K": -135, "600 K": -54, "900 K": -90}, "with_a_coefficient_of_at_least_100_microvolt_per_K": {"highest_power_factor_over_relaxation_time_1e10_W_per_m_K2_s": {"600 K": 4.6, "900 K": 9.4}, "doping_at_that_power_factor_per_cm3": {"600 K": 2e+19, "900 K": 1e+20}, "seebeck_coefficient_at_that_power_factor_microvolt_per_K": {"600 K": -136, "900 K": -100}}, "gap_of_these_bands_eV": 1.19}, "structure": {"cell": {"a": 3.875, "c": 24.407}, "sites": [["In", "6c", 0, 0, 0.0572], ["S", "6c", 0, 0, 0.2284]], "relaxed_in": "r²SCAN+rVV10", "starting_structure": "a guess, made by putting other elements into another crystal's structure, and relaxing or resizing it with learned potentials"}, "ground_state": {"method": "r²SCAN+rVV10", "program": "dft", "energy_above_hull_meV_per_atom": 18, "magnetic_order": "none"}, "notes_on_the_results": {"notes": ["The bands have a gap of 1.19 eV, against a gap of 1.19 eV without spin–orbit coupling.", "Within 0.3 eV of their bottom, the conduction bands have minima at the zone-boundary point k = (0, 0, 1.5) (one valley). Here k is in the reciprocal axes of the conventional cell. Valleys with a barrier of under 15 meV between them count as one. Where two bands cross, the interpolation can make the crossing look like a valley.", "The sums count the calculated bands' states within 1.2 eV of the band edges, with BoltzTraP2's limit on the Fermi function's argument (fd._FD_XMAX) set to 60. For the second set, our script finds the mean squared velocity at each energy in bins of 0.005 meV, on up to eight randomly shifted k-meshes.", "BoltzTraP2 interpolated the bands from 577 k-points that symmetry leaves distinct, and misses further points near the edges by about 1 meV. The crystal's lattice planes lie up to 8.1 Å apart, so each k-point near a band edge was put on a line of 12 across the zone, at right angles to those planes. As a check, the sums were repeated with lines of half as many, and with a Fourier series that is smoother from one line to the next, each time with other random shifts. That changes the given tables of Seebeck coefficients and conductivities by 1% or less, with a coefficient's size taken as at least 86 μV/K and at most 500.", "The undoped values hang on the gap, and the coefficient above all on the assumption that electrons and holes have the same relaxation time. At 600 and 900 K they hold only for a perfect crystal, since a real one's defects can outnumber so few carriers. At 300 K so few carriers cross the gap that they aren't given.", "A null Seebeck coefficient at one doping is where the Fermi level would lie over 0.5 eV beyond the gap, which wasn't calculated.", "The highest power factor is sought among the dopings of 10¹⁷ to 10²¹ per cm³ that give the coefficient the carriers' own sign, and leave the Fermi level within 0.5 eV of the gap. At 600 and 900 K it is still rising at one of those limits. At 600 and 900 K its coefficient is under 100 μV/K in size, so the carriers' own conduction of heat would leave a poor thermoelectric.", "The remaining notes are on the crystal's structure and ground state.", "The crystal lies 18 meV per atom above another structure of this formula, a measured one (COD 1540925) in space group Pnnm."]}, "run_times": {"this_property": ["r²SCAN single point, 2 runs (4 atoms): 4 s (100 k-points) and 4 s (432 k-points) on 4 vCPUs (AMD EPYC).", "r²SCAN single point with band energies, 2 runs (4 atoms, 100 k-points): 4 s (bands at 3 k-points) and 6 s (bands at 82 k-points) on 4 vCPUs (AMD EPYC).", "r²SCAN+SOC single point with band energies, 4 runs (4 atoms, 100 k-points): from 8 s (bands at 18 k-points) to 11 s (bands at 49 k-points) on 4 vCPUs (AMD EPYC), summing to 38 s.", "r²SCAN+SOC single point with band energies, 2 runs (4 atoms, 100 k-points): 21 s (bands at 210 k-points) and 23 s (bands at 211 k-points) on 4 vCPUs (Intel Xeon).", "BoltzTraP2, band interpolation and Boltzmann transport, 3 runs (4 atoms, 2 bands): from 13 s (577 irreducible k-points) to 36 s (454 irreducible k-points) on 4 vCPUs (AMD EPYC), summing to 79 s.", "BoltzTraP2, band interpolation and search for valleys (4 atoms, 2 bands, 162 irreducible k-points): 11 s on 4 vCPUs (AMD EPYC).", "Together these used 13 vCPU-minutes."]}}